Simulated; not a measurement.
{"formula": "Ta2PtSe4S2", "space_group": "C2/m", "property": "orbital make-up of the electronic states", "method": {"name": "r²SCAN+rVV10, with Löwdin's projections of the states", "program": "our DFT code", "known_error": "In our tests on 61 crystals, our DFT code and VASP agreed within 0.05 eV on a centre and 1 point on a share nine times in ten, but another choice of orbitals often changes a share by 10 to 60% of itself, and typically moves a centre by 0.1 eV, or by 0.3 for an early metal's d and 0.7 for a metal's p."}, "notes": ["Our DFT code projects the states on free atoms' orbitals, made orthogonal by Löwdin's method, and our own script averages over energy, so counts and shares are approximate.", "A shell's centre is the mean energy of the middle 80% of its filled states, over all its element's atoms, and its marks are the means around their 10% and 90% points. Its count includes its share of the bonds, so a formally empty shell has one too.", "Energies are from the Fermi level, and states are counted down to −12 eV, or −17 for Ta 5d, Se 4p and S 3p. A shell may have gaps between its marks, so its centre is a mean and needn't be a level. Weight in a distant band can pull a mark far out, and the centre too.", "Densities of states are of both spins, and are converged to about 5%, except beside narrow peaks and in dips. Those at the Fermi level are averaged over about 0.1 eV, so beside a steep edge they take in its tail.", "The rest of the states lies in shells that aren't named, such as most elements' outer s, or in no orbital, as between the atoms. Most metals' empty p shells aren't projected on, so their neighbours' counts and shares take in part of that weight.", "These states are calculated without spin–orbit coupling, which would split Pt 5d, Se 4p and Ta 5d."], "values": {"filled_shells": {"Pt 5d": {"electrons_per_atom": 8.6, "centre_eV": -3.44, "lower_mark_eV": -5.8, "upper_mark_eV": -1.4}, "Ta 5d": {"electrons_per_atom": 3.7, "centre_eV": null, "lower_mark_eV": null, "upper_mark_eV": -1.1}, "Se 4p": {"electrons_per_atom": 4.3, "centre_eV": -3.22, "lower_mark_eV": -5.8, "upper_mark_eV": -1.0}, "S 3p": {"electrons_per_atom": 4.4, "centre_eV": -3.81, "lower_mark_eV": -6.2, "upper_mark_eV": -1.5}}, "states_at_the_fermi_level_per_eV_per_atom": 0.13, "mean_states_per_eV_per_atom_in_ranges_from_the_fermi_level": {"−1.5 to 0 eV": 0.5, "−0.3 to 0 eV": 0.14, "0 to 0.3 eV": 0.12, "0 to 1.5 eV": 0.22}, "shares_at_the_fermi_level_percent": {"Ta 5d": 52, "Se 4p": 19, "S 3p": 10, "Pt 5d": 8, "the rest": 11}, "states_at_the_fermi_level_per_eV_per_atom_of_its_element": {"Pt 5d": 0.09, "Ta 5d": 0.32, "Se 4p": 0.058, "S 3p": 0.059}}, "structure": {"cell": {"a": 12.453, "b": 3.349, "c": 10.565, "beta": 118.53}, "sites": [["Pt", "2a", 0, 0, 0], ["Ta", "4i", 0.3193, 0, 0.7112], ["Se", "4i", 0.2247, 0, 0.1302], ["Se", "4i", 0.3452, 0, 0.4672], ["S", "4i", 0.0158, 0, 0.2296]], "relaxed_in": "r²SCAN+rVV10", "starting_structure": "a calculated one from the Open Quantum Materials Database"}, "ground_state": {"method": "r²SCAN+rVV10", "program": "our DFT code", "energy_above_hull_meV_per_atom": 26, "magnetic_order": "none"}, "notes_on_the_results": {"notes": ["Part of Ta 5d lies far down, among the s bands, which pull its lower mark down to −10.1 eV, and can pull its centre too, which comes out at −3.65 eV, so neither is given as a value.", "Within 1.5 eV of the Fermi level the density of states, per eV and atom and averaged over about 0.1 eV, is highest (1.05) at −1.45 eV. Within 1.5 eV of the Fermi level it is lowest (0.12) at +0.15 eV."]}, "run_times": {"this_property": ["Our DFT code, r²SCAN+rVV10 single point with density of states (9 atoms, 11×11×11 k-mesh, 21×21×21 k-mesh for the density of states): 3.0 min on 16 vCPUs (AMD EPYC)."]}}